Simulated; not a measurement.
{"material": "amorphous B₆₃H₃₇ at 1.766 g/cm³", "family": "covalent amorphous films", "design": {"base": "B", "second": "H", "second_percent": 37, "third": null, "third_percent": 0, "fourth": null, "fourth_percent": 0, "packing": 90}, "nominal_atomic_percent": {"B": 63.0, "H": 37.0}, "method": "One cell of this glass, which learned potentials quenched from the melt and DFT then relaxed. One cell's values scatter about the glass's. Springs hindered gas molecules from forming while it was hot, and where there is Si they also hinder any O from bonding to C or H. The density is an input. So fast a quench leaves far more dangling bonds than a real film has, and the composition may really crystallise or unmix. VASP then calculated the cells in r²SCAN+rVV10 at one k-point, without spin. A cell counts as relaxed if no force is over 0.15 eV/Å. A learned potential proposes how the ions follow a strain or a field, and directions in which it slides are pinned. That can leave one cell's modulus a fifth too high. The moduli are Voigt's averages, an upper bound. Neighbours are counted within 0.4 Å of the sum of their covalent radii but not across four-membered rings, and their means are over the atoms other than hydrogen. The mean bond length averages each kind of bond's median, and leaves out bonds to hydrogen. The formation energy is from the elements' crystals and molecules, whose runs had their own cutoff and k-meshes, with no correction. The electrons' responses are plain r²SCAN's. The spectrum is of independent electrons on a finer mesh, with the empty bands raised by HSE06's shift. The index is at 633 nm, from ε∞ in a finite field, with that spectrum's dispersion. A defect's absorption can pull a cell's index below √ε∞.", "check_against_measurements": {"summary": "Against measurements on deposited films, at their measured densities, this method's mean error, and its root-mean-square error in a change, were: Young's modulus 15% high and 31% (9 cases, and 4 with no value); index 31% high and 76% (10 cases, and 7 with no value); dielectric constant κ 4% low and 23% (13 cases, and 1 with no value). Over amorphous materials of all sorts, they were 1% high and 2% for 50 bond lengths, and 1% high and 13% for 53 coordination numbers. The index did no better than predicting no change. No formation energy or thermal conductivity was compared.", "properties": {"Young's modulus": {"bar": "missed, with an error in a change of 31%, against a bar of 22% and 143% for predicting no change", "least_change_taken_as_resolved": "37%"}, "dielectric constant κ": {"bar": "missed, with an error in a change of 23%, against a bar of 15% and 40% for predicting no change", "least_change_taken_as_resolved": "27%"}, "mean bond length": {"bar": "missed, with an error in a change of 2.7% among films, against a bar of 2% and 22% for predicting no change", "least_change_taken_as_resolved": "4%"}, "mean coordination number": {"bar": "missed, with an error in a change of 13% (15% among films), against a bar of 10% and 69% for predicting no change", "least_change_taken_as_resolved": "17%"}}, "failed": {"refractive index": "an error in a change of 76%, against a bar of 3.5% and 18% for predicting no change"}}, "atoms_in_the_cell": {"B": 84, "H": 50}, "density_g_per_cm3": 1.766, "youngs_modulus_gpa": 144.989, "mean_coordination": 6.25, "mean_bond_length_angstrom": 1.775, "formation_energy_ev_per_atom": 0.05, "pressure_gpa": 8.423, "bulk_modulus_gpa": 100.482, "shear_modulus_gpa": 57.558, "failures": [], "structure_from_the_learned_potential": {"cubic_cell_side_angstrom": 9.659, "positions_angstrom": {"B": [[3.381, 8.145, 1.478], [3.996, 6.912, 2.445], [9.408, 7.402, 6.861], [2.187, 1.289, 5.276], [5.759, 0.036, 2.713], [3.997, 8.551, 5.192], [4.583, 1.009, 0.289], [2.495, 5.198, 1.732], [4.211, 9.583, 1.781], [8.601, 7.636, 5.379], [5.796, 1.764, 3.274], [4.675, 7.194, 0.692], [1.347, 7.402, 7.721], [9.3, 0.687, 7.173], [7.039, 5.725, 6.958], [0.352, 6.497, 5.356], [0.767, 9.206, 0.835], [3.548, 2.165, 5.87], [5.667, 9.305, 0.936], [3.577, 2.153, 7.594], [3.327, 1.386, 1.653], [7.629, 5.127, 4.205], [3.635, 8.75, 8.086], [9.497, 9.639, 8.985], [3.732, 4.369, 2.591], [1.317, 0.532, 6.607], [2.102, 2.05, 6.818], [4.087, 0.78, 8.393], [0.555, 2.422, 0.643], [2.077, 8.895, 7.279], [0.612, 2.043, 2.417], [7.272, 0.197, 1.201], [8.591, 5.995, 7.781], [9.599, 4.527, 7.39], [3.331, 7.783, 9.432], [6.232, 0.641, 9.271], [4.278, 2.712, 0.911], [0.581, 6.022, 7.1], [7.958, 3.742, 5.08], [9.401, 1.643, 8.841], [7.372, 1.187, 2.565], [5.261, 9.522, 5.847], [8.488, 2.623, 0.191], [4.721, 8.104, 6.716], [4.726, 5.599, 3.264], [8.689, 6.406, 4.217], [5.791, 2.347, 0.152], [5.248, 4.728, 1.872], [3.014, 5.719, 3.307], [2.034, 6.688, 9.115], [9.372, 3.678, 5.94], [7.261, 1.93, 1.074], [8.559, 8.924, 0.539], [3.055, 7.847, 6.475], [1.272, 6.13, 0.91], [2.354, 0.844, 8.122], [1.628, 1.158, 1.366], [5.299, 5.583, 0.43], [1.804, 7.845, 0.766], [4.306, 2.455, 2.609], [5.816, 2.835, 1.82], [7.89, 0.88, 9.356], [4.252, 0.887, 3.251], [8.971, 1.185, 3.172], [2.37, 5.093, 9.657], [1.251, 0.965, 9.402], [0.386, 8.827, 7.576], [3.879, 4.424, 0.769], [0.646, 0.301, 2.506], [0.912, 4.872, 5.959], [9.387, 4.793, 4.531], [2.323, 9.168, 5.446], [5.62, 6.367, 1.966], [8.631, 2.588, 2.0], [7.89, 4.135, 6.836], [8.633, 9.347, 2.273], [2.227, 6.958, 2.249], [6.724, 4.759, 5.625], [3.783, 0.602, 4.902], [7.145, 6.54, 5.256], [7.721, 7.262, 6.85], [4.919, 1.388, 6.783], [5.151, 9.486, 7.548], [3.787, 6.036, 9.105]], "H": [[8.17, 7.838, 0.268], [7.677, 2.692, 4.678], [0.128, 5.892, 1.092], [1.29, 6.939, 4.827], [1.609, 1.72, 4.362], [8.479, 6.064, 8.96], [0.371, 4.484, 3.589], [6.621, 6.922, 2.234], [1.485, 2.96, 7.172], [8.247, 0.702, 6.643], [3.747, 3.16, 8.179], [1.535, 7.333, 3.129], [6.244, 7.161, 4.815], [5.895, 2.066, 6.738], [8.405, 8.375, 2.878], [5.65, 8.125, 0.388], [8.613, 8.732, 4.945], [5.143, 5.568, 4.341], [7.169, 8.115, 7.424], [2.029, 4.566, 5.743], [6.2, 9.304, 8.202], [2.86, 6.681, 6.38], [6.103, 8.807, 3.407], [4.198, 7.876, 4.241], [0.039, 2.566, 5.793], [3.613, 3.304, 3.344], [8.141, 3.663, 9.428], [4.155, 5.775, 8.012], [8.971, 1.22, 4.355], [3.848, 3.186, 5.349], [6.053, 2.17, 4.346], [6.092, 5.712, 7.643], [1.226, 9.309, 3.286], [7.404, 3.339, 7.561], [6.326, 3.978, 2.086], [1.604, 8.66, 4.673], [1.171, 2.865, 3.048], [7.25, 5.003, 3.112], [5.628, 4.324, 5.637], [8.867, 6.8, 3.125], [5.971, 3.076, 8.902], [9.431, 2.014, 7.635], [6.321, 9.563, 5.334], [8.472, 3.685, 2.385], [2.553, 5.707, 4.374], [2.03, 4.192, 9.004], [5.274, 7.101, 6.887], [6.215, 5.33, 9.399], [1.042, 3.465, 0.472], [0.295, 3.963, 8.343]]}}, "structure_relaxed_by_dft": {"cubic_cell_side_angstrom": 9.659, "positions_angstrom": {"B": [[3.522, 8.021, 1.422], [3.845, 7.049, 2.872], [9.524, 7.459, 6.86], [2.15, 1.365, 5.207], [5.658, 0.009, 2.693], [3.835, 8.574, 5.087], [4.643, 0.972, 0.198], [2.478, 5.127, 1.572], [4.205, 9.544, 1.686], [8.742, 7.623, 5.359], [5.711, 1.754, 3.266], [4.866, 7.214, 0.481], [1.503, 7.468, 7.488], [9.278, 0.783, 7.325], [7.12, 5.805, 7.088], [0.424, 6.482, 5.386], [1.0, 9.206, 0.654], [3.589, 2.133, 5.767], [5.716, 9.318, 0.899], [3.677, 2.115, 7.499], [3.313, 1.347, 1.577], [7.594, 5.119, 4.313], [3.78, 8.664, 7.973], [9.552, 9.638, 9.0], [3.665, 4.316, 2.5], [1.349, 0.612, 6.616], [2.143, 2.13, 6.769], [4.18, 0.707, 8.282], [0.818, 2.369, 0.478], [2.162, 9.03, 7.302], [0.46, 2.083, 2.188], [7.282, 0.157, 1.307], [8.68, 6.201, 7.9], [9.455, 4.583, 7.515], [3.465, 7.694, 9.335], [6.436, 0.842, 9.548], [4.281, 2.723, 0.866], [0.595, 6.009, 7.187], [7.827, 3.7, 5.207], [9.475, 1.672, 8.924], [7.332, 1.168, 2.675], [5.18, 9.474, 5.659], [8.714, 2.624, 0.497], [4.677, 8.006, 6.513], [4.56, 5.564, 3.331], [8.7, 6.354, 4.244], [5.837, 2.416, 0.204], [5.192, 4.768, 1.917], [2.828, 5.583, 3.237], [2.141, 6.622, 8.947], [9.279, 3.676, 6.063], [7.268, 1.928, 1.134], [8.829, 8.979, 0.833], [2.987, 7.921, 6.441], [1.339, 6.089, 0.736], [2.436, 0.955, 8.051], [1.642, 1.096, 1.332], [5.411, 5.62, 0.514], [1.931, 7.789, 0.601], [4.213, 2.443, 2.558], [5.727, 2.874, 1.879], [8.054, 0.811, 9.459], [4.166, 0.849, 3.135], [8.971, 1.196, 3.252], [2.44, 5.025, 9.488], [1.364, 0.96, 9.327], [0.453, 8.918, 7.505], [3.923, 4.448, 0.686], [0.434, 0.106, 2.29], [0.835, 4.844, 6.014], [9.314, 4.68, 4.612], [2.211, 9.243, 5.368], [5.416, 6.503, 2.075], [8.404, 2.514, 2.283], [7.8, 4.089, 6.939], [8.353, 9.405, 2.567], [2.227, 6.913, 2.142], [6.692, 4.803, 5.81], [3.66, 0.576, 4.738], [7.223, 6.596, 5.321], [7.832, 7.332, 6.89], [4.978, 1.32, 6.684], [5.218, 9.393, 7.367], [3.942, 5.937, 9.034]], "H": [[8.552, 7.829, 0.692], [7.523, 2.65, 4.802], [0.197, 5.865, 0.967], [1.399, 6.88, 4.887], [1.55, 1.824, 4.31], [8.599, 6.374, 9.067], [0.282, 4.3, 3.688], [6.434, 7.003, 2.403], [1.545, 3.053, 7.116], [8.242, 0.744, 6.753], [3.92, 3.124, 8.064], [1.408, 7.328, 2.896], [6.331, 7.205, 4.846], [5.972, 1.97, 6.626], [8.086, 8.424, 3.132], [5.827, 8.116, 0.228], [8.782, 8.72, 4.933], [5.029, 5.432, 4.395], [7.317, 8.241, 7.408], [1.964, 4.518, 5.835], [6.233, 9.25, 7.943], [2.622, 6.76, 6.478], [5.958, 8.762, 3.37], [3.944, 7.828, 3.975], [9.618, 2.556, 5.977], [3.465, 3.234, 3.277], [8.416, 3.706, 0.105], [4.309, 5.608, 7.955], [9.237, 1.271, 4.398], [3.924, 3.135, 5.22], [5.869, 2.148, 4.365], [6.205, 5.934, 7.81], [1.023, 9.098, 3.065], [7.354, 3.312, 7.711], [6.24, 4.01, 2.207], [1.395, 8.718, 4.712], [1.077, 2.898, 2.804], [7.118, 5.026, 3.244], [5.551, 4.483, 5.855], [8.888, 6.717, 3.128], [6.05, 3.188, 8.993], [9.392, 2.1, 7.722], [6.222, 9.503, 5.111], [8.22, 3.611, 2.646], [2.164, 5.427, 4.174], [2.175, 4.169, 8.74], [5.194, 6.964, 6.534], [6.444, 5.359, 9.656], [1.346, 3.384, 0.338], [0.222, 4.046, 8.465]]}}, "run_times": ["melt and quenches on learned NEPs in LAMMPS, and an anneal on PET-MAD-S 1.6, 6 runs (134 to 136 atoms): 7,493 to 7,758 s each on 4 vCPUs (AMD EPYC).", "r²SCAN+rVV10 relaxation in VASP, 5 runs (134 to 136 atoms): 579 to 1,141 s each on 16 vCPUs (AMD EPYC, Intel Xeon).", "r²SCAN response to a field in VASP, 3 runs (134 to 136 atoms): 540 to 1,240 s each on 16 vCPUs (AMD EPYC).", "r²SCAN+rVV10 force constants in VASP, 3 runs (134 to 136 atoms): 637 to 758 s each on 16 vCPUs (AMD EPYC, Intel Xeon).", "r²SCAN+rVV10 elastic constants in VASP, 5 runs (134 to 136 atoms): 800 to 1,317 s each on 16 vCPUs (AMD EPYC, Intel Xeon).", "HSE06 levels in VASP, 3 runs (134 to 136 atoms): 43 to 61 s each on 16 vCPUs (AMD EPYC).", "r²SCAN optical spectrum in VASP, 3 runs (134 to 136 atoms): 177 to 408 s each on 16 vCPUs (AMD EPYC)."]}